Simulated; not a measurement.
{"formula": "OsO2", "space_group": "P4_2/mnm", "property": "plasma frequency and Fermi velocity", "method": {"name": "r²SCAN", "program": "The DFT code and BoltzTraP2 26.3.1", "known_error": "In our tests on 28 metals, its plasma frequencies missed the measured ones by 13% in the median and were mostly too high, most of all in the magnets Fe and FeSn, at 1.7 and 2.6 times the measured."}, "notes": ["BoltzTraP2 interpolated the bands from 294 irreducible k-points. The sums over the Fermi surface are at 300 K, without spin–orbit coupling. The plasma frequency is Drude's, unscreened. All electrons are taken to have one mean free path λ, which isn't calculated. Correlations that make electrons heavier are left out."], "values": {"plasma_frequency_eV": 3.44, "rms_fermi_velocity_1e5_m_per_s": 3.71, "resistivity_times_mean_free_path_1e-16_ohm_m2": 16.8, "lowest_plasma_frequency_eV": 3.19, "highest_plasma_frequency_eV": 3.56, "resistivity_times_mean_free_path_along_best_axis_1e-16_ohm_m2": 15.8, "resistivity_times_mean_free_path_along_worst_axis_1e-16_ohm_m2": 19.2}, "structure": {"cell": {"a": 4.466, "c": 3.193}, "sites": [["Os", "2a", 0, 0, 0], ["O", "4f", 0.3081, 0.3081, 0]], "relaxed_in": "r²SCAN", "starting_structure": "a measured one from the Crystallography Open Database"}, "ground_state": {"method": "r²SCAN", "program": "dft", "energy_above_hull_meV_per_atom": 0, "magnetic_order": "none"}, "notes_on_the_results": {"notes": ["The plasma frequency is 3.56 eV in the ab plane and 3.19 along c, with a root mean square of 3.44. On their own k-mesh, these sums have 0.35 states per eV and atom at the Fermi level.", "The resistivity times λ is 15.8 × 10⁻¹⁶ Ω m² in the ab plane and 19.2 along c, with a harmonic mean of 16.8."]}, "run_times": {"this_property": ["r²SCAN single point with band energies, 3 runs (6 atoms, 686 k-points): from 7 s (bands at 125 k-points) to 11 s (bands at 320 k-points) on 4 vCPUs, summing to 28 s.", "BoltzTraP2, band interpolation and Boltzmann transport, 2 runs (6 atoms, 5 bands): 5 s (125 irreducible k-points) and 5 s (294 irreducible k-points) on 4 vCPUs (AMD EPYC).", "Together these used 2.5 vCPU-minutes."]}}